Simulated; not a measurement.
{"formula": "In2O3", "space_group": "Ia-3", "property": "the electronic and static permittivities, Born charges and optical vibrations at Γ", "method": {"name": "the dielectric response, starting from the crystal as relaxed in r²SCAN", "program": "our DFT code", "run_in": "r²SCAN", "as_run": ["Our DFT code calculated the response to a field and the vibrations at Γ by perturbation theory in r²SCAN, for the relaxed crystal. The k-mesh may be coarse for the vibrations. It wasn't refined further, since a small error in their forces would change the static permittivity by under 4%."], "by_quantity": ["birefringence: r²SCAN, of the electrons alone, at long wavelengths; in size", "refractive index: r²SCAN, of the electrons alone, at long wavelengths"], "in_general": "Perturbation theory gives the electronic permittivity and, except in most magnets, the Born charges. Where it can't take the ground state's functional, another stands in. Harmonic vibrations give the ions' part. Against measurements, r²SCAN's electronic permittivity was typically 5% off (HSE06's 2%), at worst 31% high or 66% low, and the top frequency 3%. Across 120 crystals, r²SCAN's static permittivity was typically 4% off below 20, and 21% above. Our DFT code gives the electrons' response and force constants. A repeat uses VASP. Our own scripts take slopes where runs give only forces or Berry phases, impose symmetry and sum rules, find the modes, and apply Gonze and Lee's formulas."}, "notes": ["Our DFT code calculated the response to a field and the vibrations at Γ by perturbation theory in r²SCAN, for the relaxed crystal. The k-mesh may be coarse for the vibrations. It wasn't refined further, since a small error in their forces would change the static permittivity by under 4%."], "structure": {"cell": {"a": 10.158}, "sites": [["In", "8a", 0, 0, 0], ["In", "24d", 0.2839, 0, 0.25], ["O", "48e", 0.0954, 0.1401, 0.6321]], "relaxed_in": "r²SCAN", "starting_structure": "a measured one from the Crystallography Open Database"}, "values": {"electronic_permittivity": 4.32, "static_permittivity": 10.5, "refractive_index": 2.079, "birefringence": 0, "lowest_optical_vibration_at_Γ_in_cm⁻¹": 98, "highest_vibration_at_Γ_without_the_longitudinal_shift_in_cm⁻¹": 620, "highest_vibration_at_Γ_with_the_longitudinal_shift_in_cm⁻¹": 620}, "notes_on_the_results": {"notes": ["Electronic permittivity ε∞, with the ions held: 4.32. Well below the gap and above the vibrations, the mean gives a refractive index of 2.079.", "Born charges in e, as means over directions: In1 +3.26 (principal values +2.63, +3.57 and +3.57), In2 +3.26 (principal values +3.01, +3.20 and +3.57), O −2.17 (principal values −2.50, −2.04 and −1.99).", "Static permittivity, with the ions free and the cell held: 10.5. Of the 6.22 that the ions add to the mean, 2.61 comes from the vibration at 358 cm⁻¹ (kinetic energy 89% O and 11% In), 1.41 from that at 326 cm⁻¹ (87% O and 13% In) and 1.22 from that at 403 cm⁻¹ (92% O). The lowest vibration that adds 0.1 or more is at 214 cm⁻¹ (92% In), and adds 0.17. The polar vibrations' mean frequency, weighted by what each adds and taken over inverse squares, is 348 cm⁻¹.", "Optical vibrations at Γ, without the longitudinal shift, run from 98 to 620 cm⁻¹, and number 117. The lowest one's kinetic energy is 95% In, and the highest one's 97% O. With the field that a long polar wave brings, the polar vibrations reach 614 cm⁻¹ at most, so the highest frequency is still the 620 of one that isn't polar."]}, "run_times": {"this_calculation": ["Our DFT code, r²SCAN DFPT Γ-point phonons, permittivity and Born charges with their ground state (40 atoms, 3×3×3 k-mesh, 6×6×6 k-mesh for the field's response in a reduced basis): 3.2 min on one H100 GPU."]}}